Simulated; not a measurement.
{"about": "The threshold displacement energy is the least kinetic energy that one atom of a crystal has to be given for a defect to be left behind. It decides which ions and electrons damage the crystal in plasma etching, ion implantation and electron microscopy, and it depends strongly on the direction of the kick.", "case": "Ga, bonded to 4 N, in GaN (wurtzite structure), kicked in one direction (about 3° off the line of one of its bonds, towards that neighbour, 3° from pointing at a bonded neighbour)", "series": ["Displacing Ga, bonded to 4 N, in GaN (wurtzite structure), as the kick's direction (indexed in hexagonal axes) changes", "Displacing an atom A, bonded to 4 X, in crystals AX of the wurtzite structure, with the kick's direction fixed (about 3° off the line of one of its bonds, towards that neighbour, 3° from pointing at a bonded neighbour), as the crystal changes"], "method": "Born–Oppenheimer molecular dynamics in r²SCAN, in VASP (plane waves to 400 eV, the PAW files Ga_d_GW, N_GW_new, the Γ point alone, no spin, and Gaussian smearing of 0.1 eV), in a cell of 192 atoms at the lattice constants of r²SCAN. One atom of the relaxed crystal is given the kick, and our own velocity Verlet integrator moves the atoms on VASP's forces. Friction on the half of the atoms that lie farthest from the kick stands in for the rest of the crystal. A trajectory ends once every atom is back on a site of its own element, though not necessarily its first one, or once the damage has stopped changing. What is left is then relaxed, and counts as damage if an atom is still out of place and the cell lies over 0.5 eV above the perfect one. The kick is raised in strides of 20%, or more while no atom gets far, and the first stride that leaves damage is halved. Where an atom first went over 1.8 bonds and came back, at under two thirds of the threshold, the kicks 9.5% on either side are tried too.", "limits": "The nuclei are classical and start at rest, with no thermal or zero-point motion, which would blur the threshold. The electrons stay in their lowest state without spin, so excited states and doping play no part. The cell as a whole is neutral, though a vacancy and an interstitial in it can take opposite charges. Damage counts as lasting if it's still there at the end, however small the barrier to its healing, so much of it may not survive at room temperature. A stronger kick doesn't always leave more damage, and a narrow window of damage can be missed between the kicks that were tried, or below them.", "tests_of_the_method": "The cell's size, the friction and the rules for ending a trajectory were tested without DFT, on 180 thresholds in eight classical models of Si, diamond, SiC, GaN, CdTe, quartz and MgO, against longer runs in cells of about 4,000 atoms with no friction, and with the damage relaxed in both. Of the thresholds for any damage, 60% were the same and 86% within 20%, but 8% differed by over a factor of 1.5, and those for a vacancy and an interstitial did about as well. In the same models a search in steps of 9.5% found a lower window of damage in a tenth of the cases, a median 30% lower. The PAW files' errors at short range are from two free atoms' energy in r²SCAN, in VASP at 400 eV, less that with all electrons, in PySCF. Of 24 relaxed vacancy–interstitial pairs that were drawn at random (in Al2O3, AlN, GaAs, Ge, MgO, Si3N4, SiC, SiGe, SiO2), and run for 0.5 ps at about 250 K, 24 lasted. ", "lab_check": "In tetrahedral semiconductors this method passed its check against measurements. It sets r²SCAN's least threshold for a vacancy and an interstitial, over 10 to 16 directions, against one study's least threshold for each atom, as measured by irradiation with electrons: Si in Si, 10.4 against 12.9 eV (−19%, Loferski and Rappaport, Phys. Rev. 111, 432 (1958)); Ge in Ge, 9.52 against 14.5 eV (−34%, Loferski and Rappaport, Phys. Rev. 111, 432 (1958)); C in diamond, 31.1 against 35 eV (−11%, Phys. Rev. B 14, 3690 (1976)); C in SiC (3C), 18 against 21 eV (−14%, Limoge, C. R. Physique 9, 370 (2008)); As in GaAs, 10.4 against 10 eV (+4%, Barry et al., IEEE Trans. Nucl. Sci. 37, 1726 (1990)); P in InP, 10.4 against 8 eV (+30%, Massarani and Bourgoin, Phys. Rev. B 34, 2470 (1986)); Ga in GaN, 23.7 against 19 eV (+25%, IEEE Trans. Nucl. Sci. (2002)). The median error is 19%, against a pass mark of 25%. Of the 13 pairs whose measured values differ by a factor of 1.5 or more, 11 are in the right order, against a mark of 80%, and the error in their log ratios is 32% of those ratios' size, against a mark of 50%. Our rule for an empty site was changed after InP's first results had been seen. That is 7 of the 14 atoms that were planned, and the rest were left out for their cost and their little use in chips. Indium in InP wasn't among them, as its two measurements disagree (3 to 4 eV, and 6.7), but our 10.4 eV is at least 55% over both, and with 6.7 the pairs' order would just miss its mark. Our damage may be among any element and has to last only a picosecond or less, whereas a measurement is put down to one element, and sees only defects that last far longer.", "crystal_in_r²SCAN": {"name": "GaN (wurtzite structure)", "axes_in_which_directions_are_indexed_Å": {"a": [3.188, 0.0, 0.0], "b": [-1.594, 2.761, 0.0], "c": [0.0, 0.0, 5.192]}, "volume_per_atom_Å³": 11.42, "masses_Da": {"Ga": 69.72, "N": 14.01}, "shortest_distance_between_the_supercell's_images_Å": 14.1, "the_struck_atom's_bonds_Å": {"N": [1.95, 1.95, 1.95, 1.96]}, "the_struck_atom's_Bader_charge": 1.6, "mean_Bader_charges": {"Ga": 1.6, "N": -1.6}}, "direction": {"name": "about 3° off the line of one of its bonds, towards that neighbour, 3° from pointing at a bonded neighbour", "unit_vector": [-0.847, -0.433, -0.309], "atoms_near_its_line": [{"element": "N", "ahead_Å": 1.95, "aside_Å": 0.1}, {"element": "Ga", "ahead_Å": 2.54, "aside_Å": 1.92}, {"element": "Ga", "ahead_Å": 2.55, "aside_Å": 1.9}, {"element": "Ga", "ahead_Å": 2.7, "aside_Å": 1.7}, {"element": "N", "ahead_Å": 4.64, "aside_Å": 1.6}]}, "threshold_displacement_energy_in_r²SCAN": {"for_any_lasting_damage": {"eV": 26.0, "between_eV": [24.8, 27.1]}, "for_a_vacancy_and_an_interstitial": {"eV": 26.0, "between_eV": [24.8, 27.1]}, "about": "Each is the middle of the two kicks that it lies between. The second needs an empty site: one that is left over when as many sites as possible are each given an atom of their own, within 0.8 of their shortest bond, or 0.65 for an atom of another element that has a nearer site. The second is usually sought up to three times the first, or 153 eV. The first also counts switched bonds and swapped atoms, if they cost over 0.5 eV. Either counts damage among any of the crystal's elements, and not only the struck one."}, "kicks_tried_in_r²SCAN": [{"kick_eV": 11.9, "outcome": "no damage: the crystal healed", "farthest_move_of_the_struck_atom_Å": 1.19, "most_kinetic_energy_of_another_atom_eV": 4.0, "fs": 120, "steps": 45, "drift_in_energy_as_percent_of_the_kick": 0.9}, {"kick_eV": 14.3, "outcome": "no damage: the crystal healed", "farthest_move_of_the_struck_atom_Å": 1.34, "most_kinetic_energy_of_another_atom_eV": 5.0, "fs": 122, "steps": 49, "drift_in_energy_as_percent_of_the_kick": 1.1}, {"kick_eV": 17.2, "outcome": "no damage: the crystal healed", "farthest_move_of_the_struck_atom_Å": 1.52, "most_kinetic_energy_of_another_atom_eV": 6.3, "fs": 122, "steps": 53, "drift_in_energy_as_percent_of_the_kick": 1.2}, {"kick_eV": 20.6, "outcome": "no damage: the crystal healed", "farthest_move_of_the_struck_atom_Å": 1.74, "most_kinetic_energy_of_another_atom_eV": 7.9, "fs": 177, "steps": 68, "drift_in_energy_as_percent_of_the_kick": 0.1}, {"kick_eV": 24.8, "outcome": "no damage: the crystal healed", "farthest_move_of_the_struck_atom_Å": 2.1, "most_kinetic_energy_of_another_atom_eV": 9.8, "fs": 399, "steps": 145, "drift_in_energy_as_percent_of_the_kick": 0.5}, {"kick_eV": 27.1, "outcome": "damage (empty sites: 1 Ga; atoms between sites or sharing one: 1 Ga and 2 N)", "farthest_move_of_the_struck_atom_Å": 3.47, "most_kinetic_energy_of_another_atom_eV": 10.9, "stored_energy_eV": 14.16, "fs": 522, "steps": 183, "drift_in_energy_as_percent_of_the_kick": 0.0}, {"kick_eV": 29.7, "outcome": "damage (empty sites: 1 Ga and 1 N; atoms between sites or sharing one: 1 Ga and 1 N)", "farthest_move_of_the_struck_atom_Å": 3.99, "most_kinetic_energy_of_another_atom_eV": 12.2, "stored_energy_eV": 14.63, "fs": 520, "steps": 202, "drift_in_energy_as_percent_of_the_kick": 0.8}], "course_of_the_weakest_damaging_kick_in_r²SCAN": {"kick_eV": 27.1, "columns": ["fs", "the struck atom's distance from its site, Å", "its kinetic energy, eV", "the cell's potential energy, eV"], "rows": [[5.2, 0.44, 23.77, 3.04], [7.81, 0.64, 18.48, 6.44], [11.68, 0.89, 10.91, 6.97], [17.33, 1.16, 6.83, 9.36], [26.34, 1.5, 4.08, 16.55], [39.35, 1.85, 1.59, 19.55], [58.8, 2.14, 0.42, 19.23], [86.1, 2.34, 0.13, 21.29], [129.55, 2.49, 0.12, 21.8], [192.88, 2.7, 0.24, 19.09], [290.49, 2.85, 0.11, 19.96], [434.0, 3.24, 0.14, 18.67]], "highest_potential_energy": {"eV": 22.94, "as_percent_of_the_kick": 85, "fs": 103.2, "the_struck_atom's_distance_from_its_site_Å": 2.41}, "most_kinetic_energy_of_another_atom": {"element": "N", "eV": 10.92, "fs": 14.6}, "closest_approaches_Å": {"Ga–Ga": 2.07, "Ga–N": 1.42, "N–N": 1.18}, "error_of_the_PAW_files_for_two_free_atoms_that_close_as_percent_of_the_kick": {"Ga–Ga": 0.2, "Ga–N": 0.8, "N–N": 0.4}}, "what_it_leaves_in_r²SCAN": {"kick_eV": 27.1, "the_struck_atom_ends": "between sites, 3.2 Å from its start", "empty_sites": [{"element": "Ga", "from_the_struck_atom's_site_Å": 0.0}], "atoms_out_of_place": 3, "those_atoms": [{"atom": "the struck Ga (number 0)", "moved_Å": 3.21, "nearest_site": "N", "from_that_site_Å": 1.3, "from_the_nearest_empty_site_or_its_periodic_image_Å": 3.21, "neighbours_Å": [["N", 1.91], ["N", 2.25], ["N", 2.32], ["Ga", 2.37], ["Ga", 2.46], ["Ga", 2.54], ["Ga", 2.74]]}, {"atom": "another N (number 79)", "moved_Å": 3.12, "nearest_site": "N", "from_that_site_Å": 0.73, "from_the_nearest_empty_site_or_its_periodic_image_Å": 4.98, "shares_that_site_with_number": 39, "neighbours_Å": [["N", 1.44], ["Ga", 1.89], ["Ga", 1.9], ["Ga", 1.91]]}, {"atom": "another N (number 39)", "moved_Å": 0.77, "nearest_site": "N", "from_that_site_Å": 0.77, "from_the_nearest_empty_site_or_its_periodic_image_Å": 4.71, "shares_that_site_with_number": 79, "neighbours_Å": [["N", 1.44], ["Ga", 1.89], ["Ga", 1.91], ["Ga", 2.25]]}], "atoms_that_took_a_like_atom's_site": 0, "stored_energy_eV": 14.16, "stored_as_percent_of_the_kick": 52}, "energies_by_method": {"about": "Single points in VASP, without spin, on the r²SCAN structures from the kick of 27.1 eV, each less the perfect cell's energy in the same method. They show how far the methods agree on the energies behind the threshold, and aren't thresholds themselves.", "potential_energy_of_its_highest_frame": {"r²SCAN": {"eV": 22.94}, "PBEsol": {"eV": 21.05, "percent_over_r²SCAN": -8.2}, "RPBE": {"eV": 21.85, "percent_over_r²SCAN": -4.7}, "HSE06": {"eV": 23.2, "percent_over_r²SCAN": 1.1}, "with_other_settings": {"r²SCAN on four k-points": {"eV": 23.12, "percent_over_r²SCAN": 0.8}}, "the_methods_agree_on_its_sign": true}, "energy_stored_in_the_relaxed_damage": {"r²SCAN": {"eV": 14.16}, "PBEsol": {"eV": 13.06, "percent_over_r²SCAN": -7.8}, "RPBE": {"eV": 13.81, "percent_over_r²SCAN": -2.5}, "HSE06": {"eV": 14.13, "percent_over_r²SCAN": -0.2}, "with_other_settings": {"r²SCAN on four k-points": {"eV": 14.25, "percent_over_r²SCAN": 0.6}}, "the_methods_agree_on_its_sign": true}, "spin": "In r²SCAN, a start from parallel moments on the atoms around the damage finds no lower state with spin."}, "projectiles_from_r²SCAN's_threshold_for_any_damage": {"about": "The least energy with which each could hand a free atom of this element 26.0 eV, in one head-on collision. These aren't a real ion's thresholds: it loses energy on its way in and pushes on several atoms at once, but in a compound can hand on more by way of another element's atom.", "ions_eV": {"H": 463.0, "He": 127.0, "B": 55.9, "F": 38.6, "Ar": 28.1, "As": 26.0, "Xe": 28.7}, "electron_keV": 540.0}, "structures": {"about": "Lengths are in Å, positions are Cartesian, and atoms are counted from 0.", "primitive_cell": {"symbols": ["Ga", "Ga", "N", "N"], "cell": [[3.1878, 0.0, 0.0], [-1.5939, 2.7608, 0.0], [0.0, 0.0, 5.1916]], "positions": [[0.0, 1.8405, 0.0001], [1.5939, 0.9203, 2.5959], [0.0, 1.8405, 1.956], [1.5939, 0.9203, 4.5518]]}, "struck_atom_of_the_primitive_cell": 0, "supercell_in_primitive_vectors": [[3, 3, -2], [-3, -3, -2], [1, 5, 0]], "struck_atom_of_the_supercell": {"number": 0, "starts_at": [-3.187, -3.683, -10.383]}, "supercell_after_the_kick_of_27.1_eV": {"symbols": ["Ga", "Ga", "N", "N", "Ga", "Ga", "N", "N", "Ga", "Ga", "N", "N", "Ga", "Ga", "N", "N", "Ga", "Ga", "N", "N", "Ga", "Ga", "N", "N", "Ga", "Ga", "N", "N", "Ga", "Ga", "N", "N", "Ga", "Ga", "N", "N", "Ga", "Ga", "N", "N", "Ga", "Ga", "N", "N", "Ga", "Ga", "N", "N", "Ga", "Ga", "N", "N", "Ga", "Ga", "N", "N", "Ga", "Ga", "N", "N", "Ga", "Ga", "N", "N", "Ga", "Ga", "N", "N", "Ga", "Ga", "N", "N", "Ga", "Ga", "N", "N", "Ga", "Ga", "N", "N", "Ga", "Ga", "N", "N", "Ga", "Ga", "N", "N", "Ga", "Ga", "N", "N", "Ga", "Ga", "N", "N", "Ga", "Ga", "N", "N", "Ga", "Ga", "N", "N", "Ga", "Ga", "N", "N", "Ga", "Ga", "N", "N", "Ga", "Ga", "N", "N", "Ga", "Ga", "N", "N", "Ga", "Ga", "N", "N", "Ga", "Ga", "N", "N", "Ga", "Ga", "N", "N", "Ga", "Ga", "N", "N", "Ga", "Ga", "N", "N", "Ga", "Ga", "N", "N", "Ga", "Ga", "N", "N", "Ga", "Ga", "N", "N", "Ga", "Ga", "N", "N", "Ga", "Ga", "N", "N", "Ga", "Ga", "N", "N", "Ga", "Ga", "N", "N", "Ga", "Ga", "N", "N", "Ga", "Ga", "N", "N", "Ga", "Ga", "N", "N", "Ga", "Ga", "N", "N", "Ga", "Ga", "N", "N", "Ga", "Ga", "N", "N"], "cell": [[4.7818, 8.2823, -10.3832], [-4.7818, -8.2823, -10.3832], [-4.7818, 13.8038, 0.0]], "positions": [[-5.56, -5.5, -11.57], [-1.63, -4.58, -7.81], [-3.2, -3.7, -8.3], [-1.58, -4.6, -5.81], [-4.72, -0.97, -10.4], [-3.19, -1.9, -7.85], [-4.79, -0.94, -8.44], [-3.21, -1.82, -5.84], [-6.35, 1.8, -10.39], [-4.79, 0.89, -7.82], [-6.38, 1.83, -8.44], [-4.82, 0.9, -5.87], [-7.87, 4.49, -10.36], [-6.35, 3.66, -7.78], [-7.95, 4.59, -8.4], [-6.38, 3.67, -5.83], [-1.58, -0.9, -15.58], [-0.01, -1.85, -12.97], [-1.58, -0.91, -13.65], [-0.01, -1.85, -11.02], [-1.65, -0.98, -10.4], [-0.01, -1.85, -7.81], [-1.59, -0.92, -8.43], [0.01, -1.84, -5.84], [-1.61, -0.96, -5.25], [0.02, -1.84, -2.58], [-1.59, -0.95, -3.28], [0.11, -1.96, -0.63], [-3.19, 1.85, -15.56], [-1.59, 0.91, -12.96], [-3.18, 1.83, -13.61], [-1.57, 0.91, -11.01], [-3.17, 1.79, -10.4], [-1.6, 0.9, -7.81], [-3.19, 1.83, -8.43], [-1.62, 0.93, -5.82], [-3.26, 1.87, -5.3], [-1.78, 0.89, -2.9], [-3.33, 1.91, -3.39], [-0.88, 0.63, -0.54], [-4.73, 4.57, -10.4], [-3.19, 3.68, -7.84], [-4.78, 4.6, -8.44], [-3.22, 3.71, -5.89], [-4.81, 4.62, -5.2], [-3.26, 3.7, -2.65], [-4.82, 4.63, -3.25], [-3.31, 3.78, -0.66], [-6.2, 7.38, -10.36], [-4.75, 6.44, -7.78], [-6.33, 7.35, -8.39], [-4.77, 6.45, -5.83], [-0.01, 1.84, -15.56], [1.59, 0.92, -12.97], [0.0, 1.84, -13.61], [1.58, 0.92, -11.01], [-0.01, 1.84, -10.38], [1.6, 0.91, -7.8], [0.0, 1.85, -8.41], [1.59, 0.92, -5.83], [0.0, 1.81, -5.27], [1.62, 0.91, -2.54], [-0.03, 1.87, -3.19], [1.87, 0.8, -0.61], [0.49, 1.54, 0.4], [1.72, 0.88, 2.74], [0.09, 1.82, 2.17], [1.62, 0.91, 4.65], [-1.61, 4.6, -15.54], [0.01, 3.68, -12.99], [-1.6, 4.6, -13.6], [0.03, 3.69, -11.02], [-1.56, 4.59, -10.4], [0.01, 3.69, -7.8], [-1.58, 4.61, -8.43], [0.01, 3.71, -5.77], [-1.66, 4.65, -5.31], [0.07, 3.82, -3.25], [-1.65, 4.63, -3.31], [-2.02, 1.34, -1.07], [-3.19, 7.36, -15.56], [-1.6, 6.44, -12.97], [-3.19, 7.36, -13.61], [-1.54, 6.44, -11.02], [-3.14, 7.36, -10.39], [-1.58, 6.47, -7.82], [-3.17, 7.37, -8.44], [-1.59, 6.48, -5.87], [-3.19, 7.38, -5.2], [-1.59, 6.47, -2.62], [-3.19, 7.36, -3.25], [-1.6, 6.43, -0.66], [-4.77, 10.12, -15.56], [-3.23, 9.2, -12.96], [-4.8, 10.12, -13.63], [-3.21, 9.2, -11.01], [-4.88, 10.1, -10.39], [-3.2, 9.21, -7.8], [-4.78, 10.12, -8.42], [-3.19, 9.21, -5.84], [-4.79, 10.13, -5.2], [-3.18, 9.21, -2.61], [-4.77, 10.13, -3.23], [-3.15, 9.16, -0.65], [1.59, 4.61, -15.61], [3.19, 3.7, -12.98], [1.59, 4.61, -13.62], [3.19, 3.68, -11.02], [1.6, 4.61, -10.39], [3.2, 3.67, -7.82], [1.6, 4.6, -8.42], [3.22, 3.67, -5.87], [1.7, 4.66, -5.29], [3.2, 3.66, -2.52], [1.69, 4.66, -3.33], [3.26, 3.58, -0.67], [0.0, 7.36, -15.58], [1.59, 6.44, -12.99], [0.0, 7.37, -13.61], [1.66, 6.48, -11.02], [0.03, 7.39, -10.4], [1.6, 6.45, -7.8], [0.02, 7.38, -8.45], [1.6, 6.48, -5.87], [0.0, 7.38, -5.21], [1.61, 6.47, -2.55], [-0.01, 7.36, -3.27], [1.59, 6.52, -0.7], [-1.61, 10.12, -15.58], [-0.07, 9.21, -13.0], [-1.64, 10.13, -13.63], [-0.11, 9.22, -11.05], [-1.68, 10.14, -10.37], [0.0, 9.21, -7.79], [-1.59, 10.13, -8.42], [0.0, 9.22, -5.84], [-1.6, 10.13, -5.2], [0.01, 9.19, -2.59], [-1.59, 10.12, -3.25], [0.0, 9.18, -0.64], [-3.19, 12.86, -15.53], [-1.61, 11.96, -12.97], [-3.2, 12.88, -13.59], [-1.63, 11.97, -11.02], [-3.23, 12.88, -10.39], [-1.6, 11.96, -7.78], [-3.19, 12.88, -8.43], [-1.6, 11.97, -5.82], [-3.2, 12.88, -5.18], [-1.58, 11.95, -2.6], [-3.19, 12.9, -3.22], [-1.52, 11.9, -0.65], [3.32, 7.19, -10.32], [4.82, 6.42, -7.76], [3.22, 7.33, -8.4], [4.79, 6.44, -5.82], [1.35, 10.24, -10.36], [3.2, 9.19, -7.79], [1.61, 10.12, -8.45], [3.18, 9.21, -5.84], [-0.1, 12.95, -10.36], [1.58, 11.96, -7.76], [-0.01, 12.88, -8.41], [1.58, 11.97, -5.82], [-0.01, 12.89, -5.18], [1.6, 11.95, -2.58], [0.0, 12.88, -3.23], [1.64, 11.93, -0.63], [-1.57, 15.67, -15.54], [-0.01, 14.75, -12.97], [-1.6, 15.66, -13.59], [-0.02, 14.76, -11.02], [-1.62, 15.65, -10.39], [0.0, 14.73, -7.77], [-1.6, 15.63, -8.43], [0.0, 14.73, -5.82], [-1.59, 15.65, -5.18], [0.0, 14.72, -2.58], [-1.61, 15.63, -3.24], [0.11, 14.66, -0.64], [3.0, 13.01, -10.29], [4.84, 12.01, -7.74], [3.18, 12.87, -8.4], [4.75, 11.96, -5.78], [1.59, 15.64, -10.37], [3.2, 14.74, -7.76], [1.6, 15.63, -8.42], [3.18, 14.72, -5.81], [0.04, 18.32, -10.38], [1.61, 17.47, -7.78], [0.02, 18.39, -8.43], [1.59, 17.48, -5.83]]}}, "run_times": ["r²SCAN relaxation of the crystal's own cell in VASP (4 atoms): 282 s on 16 vCPUs (AMD EPYC).", "r²SCAN relaxation in VASP (192 atoms): 1,568 s on 32 vCPUs (AMD EPYC).", "a leg of a r²SCAN trajectory in VASP, 16 runs (192 atoms): 402 to 8,071 s each on 32 vCPUs (AMD EPYC, Intel Xeon).", "r²SCAN relaxation after a trajectory, in VASP, 2 runs (192 atoms): 1,211 to 1,469 s each on 32 vCPUs (AMD EPYC).", "single points in VASP (r²SCAN, PBEsol, RPBE), 3 runs (192 atoms): 431 to 934 s each on 32 vCPUs (AMD EPYC, Intel Xeon).", "single point in VASP (r²SCAN), 4 runs (192 atoms): 705 to 1,922 s each on 32 vCPUs (AMD EPYC).", "single points in VASP (r²SCAN, HSE06), 3 runs (192 atoms): 3,877 to 5,933 s each on 32 vCPUs (AMD EPYC).", "r²SCAN single point in VASP, with Bader's charges by critic2 (192 atoms): 369 s on 32 vCPUs (AMD EPYC)."]}